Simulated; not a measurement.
{"material": "amorphous Ti₀.₅Y₀.₅O₁.₂₇N₀.₃₂ on monolayer MoS₂", "family": "amorphous insulators on monolayer channels", "design": {"channel": "MoS2", "host": "Y", "guest": "Ti", "share": 0.5, "nitrogen": 0.2}, "what": "one periodic stack of amorphous Ti₀.₅Y₀.₅O₁.₂₇N₀.₃₂ and monolayer MoS₂, with two interfaces", "formula": "Mo12Ti22Y22H8N14O60S24", "method": "A stack is periodic, with one perfect trigonal prismatic sheet of 12 formula units between the two faces of a film of the insulator. The film was melted and quenched alone by the learned potential PET-MAD, with every mass set to 25 u, and four hydrogens on each face, which extra anions balance (two H₂O in an oxide). Restraints kept it within 21 Å, the anions apart, and each hydrogen on an anion near its face. That potential, with D3's dispersion, laid the sheet on the film and set the stack's height. Then r²SCAN+rVV10 relaxed its atoms for up to about eight steps at Γ, and r²SCAN at one other k-point lined up the sheet and the film's middle by the potentials at their atoms. The insulator's edges are medians over 6 cells of the glass alone, which PET-MAD quenched and r²SCAN relaxed. They are from PBE0 with 1/ε∞ of exact exchange, in one snapshot of PET-MAD's zero-point and 300 K vibrations. The sheet is cut from the 2H crystal, as r²SCAN+rVV10 relaxes that. Its edges are the free sheet's in HSE06, each moved as spin–orbit coupling moves r²SCAN's. The code is our DFT code, but for the crystal, the spin–orbit shifts and the glass's ε∞, which are VASP's.", "check_against_measurements": {"summary": "This method failed its check, against 20 barriers for holes by photoemission on MoS₂ and WS₂ of one or more layers. A change of insulator was 1.31 eV off (root mean square), where 0.5 was allowed and predicting no change gives 1.28. The values were 1.0 eV off, and the worst, one each of TiO₂ and ZnO, 2.5 eV. Three changes of channel on silica were 0.95 eV off, against 0.57. Six conduction edges by internal photoemission were from 0.4 eV too low to 1.4 eV too high. These figures are from before hydrogen was tethered to the anions in the melt. The channel's gap, which the barrier for electrons subtracts, is unchecked, as are the density, the permittivity and the bonds.", "properties": {}}, "caveats": ["The barriers rest on the dipoles of the film's faces, which the potential and the assumed amount of hydrogen set, and the standard errors leave that out. The potential feels no long-range field, and nothing keeps a film unpolarised. So a stack's barriers are for the film's middle, between faces whose own can differ by 2 eV. An insulator that is grown on a sheet may meet it quite differently, and its screening of the sheet's gap isn't included.", "A stack has a gap if r²SCAN gives it over 0.3 eV at its one k-point. The others are averaged in, and the mean is unsound if they are the majority.", "By our own rule, a cell is partly crystallised if its cations' strongest Bragg peak is over half a perfect crystal's. Glassy ones have 0.15 to 0.4 of it, and some lie between.", "The hybrid's gaps of these glasses can miss those of real films by about 2 eV either way. Silica's is 9.9 eV against a measured 8.9 (Afanas'ev and Stesmans, 2000).", "The quick quench leaves defects in some films, such as molecules of water, or silicon with under four anions."], "against_photoemission": "This very pair wasn't compared. In the check's TiO₂ on monolayer MoS₂, the barrier for holes is within 0.1 eV of one group's measured value. In the check's TiO₂ on multilayer MoS₂, the barrier for holes is 2.49 eV above one group's measured value. Those two groups' measurements conflict by about 2.5 eV, once the calculated change with thickness is allowed for. Nitrogen moves the valence edge, and this design may miss by another amount.", "this_stack": {"electron_barrier_ev": 2.037, "hole_barrier_ev": 0.115, "r2scan_gap_at_one_k_point_ev": 1.264}, "mean_of_all_stacks": {"electron_barrier_ev": 2.065, "hole_barrier_ev": 0.09, "percent_with_a_gap": 100.0}, "partly_crystallised": false, "strongest_bragg_peak_of_the_cations": 0.315, "closest_pair_across_without_hydrogen": {"atoms": "S–O", "angstrom": 2.75}, "hydrogens_on_no_anion": 0, "oxygens_with_two_or_more_hydrogens": 0, "quench_ps": 14.4, "structure_from_learned_potential": {"lattice_angstrom": [[11.0, 0.0, 0.0], [-5.5, 9.526, 0.0], [0.0, 0.0, 23.332]], "sites_fractional": [["Mo", 0.1665, 0.6752, 0.0571], ["S", 0.8342, 0.3412, 0.9896], ["S", 0.8352, 0.3424, 0.1232], ["Mo", 0.3346, 0.0105, 0.0577], ["S", 0.0011, 0.6751, 0.9901], ["S", 0.0004, 0.6753, 0.124], ["Mo", 0.1677, 0.1759, 0.0571], ["S", 0.8362, 0.8421, 0.9884], ["S", 0.8367, 0.8459, 0.1209], ["Mo", 0.3357, 0.5089, 0.057], ["S", 0.0015, 0.1764, 0.9901], ["S", 0.0002, 0.176, 0.1234], ["Mo", 0.5005, 0.8405, 0.0568], ["S", 0.1684, 0.5091, 0.9902], ["S", 0.1676, 0.5086, 0.1233], ["Mo", 0.5022, 0.342, 0.0571], ["S", 0.1695, 0.0105, 0.9909], ["S", 0.1668, 0.009, 0.1238], ["Mo", 0.6696, 0.6755, 0.0558], ["S", 0.3367, 0.343, 0.9911], ["S", 0.3339, 0.3419, 0.1235], ["Mo", 0.8349, 0.0094, 0.0554], ["S", 0.5026, 0.6748, 0.9903], ["S", 0.5031, 0.6755, 0.1233], ["Mo", 0.6677, 0.1754, 0.0568], ["S", 0.3329, 0.844, 0.9912], ["S", 0.3342, 0.8423, 0.1237], ["Mo", 0.8352, 0.5083, 0.0563], ["S", 0.501, 0.1753, 0.991], ["S", 0.5022, 0.1764, 0.1243], ["Mo", 0.002, 0.8421, 0.0563], ["S", 0.6683, 0.5073, 0.9894], ["S", 0.6704, 0.5101, 0.1221], ["Mo", 0.0007, 0.3419, 0.0564], ["S", 0.6646, 0.0064, 0.99], ["S", 0.6684, 0.0081, 0.1231], ["Y", 0.9083, 0.0502, 0.4677], ["Y", 0.3766, 0.875, 0.5895], ["O", 0.1576, 0.2199, 0.6713], ["O", 0.9867, 0.4281, 0.7229], ["O", 0.77, 0.612, 0.7956], ["Ti", 0.6023, 0.0569, 0.4558], ["O", 0.638, 0.2196, 0.4156], ["O", 0.3619, 0.6257, 0.4223], ["Y", 0.2512, 0.3913, 0.4357], ["Y", 0.8488, 0.5685, 0.5585], ["Y", 0.2329, 0.731, 0.4468], ["O", 0.4446, 0.9317, 0.4257], ["Ti", 0.6978, 0.5359, 0.2863], ["Y", 0.9016, 0.3801, 0.4377], ["O", 0.5642, 0.5133, 0.4565], ["O", 0.7067, 0.2022, 0.6148], ["Y", 0.3431, 0.2005, 0.6879], ["O", 0.1167, 0.0492, 0.4871], ["O", 0.1152, 0.0039, 0.612], ["Ti", 0.3413, 0.0811, 0.8164], ["O", 0.0318, 0.2347, 0.4118], ["N", 0.9857, 0.9145, 0.7262], ["Ti", 0.0125, 0.5331, 0.805], ["Y", 0.7576, 0.2701, 0.7057], ["O", 0.7644, 0.8566, 0.8098], ["O", 0.7704, 0.1075, 0.8759], ["N", 0.2544, 0.9182, 0.5106], ["O", 0.129, 0.8423, 0.2833], ["O", 0.4907, 0.1825, 0.8597], ["N", 0.364, 0.9115, 0.8216], ["Ti", 0.8713, 0.2499, 0.5757], ["O", 0.0413, 0.6755, 0.8583], ["Y", 0.0698, 0.5962, 0.6586], ["O", 0.609, 0.3567, 0.7121], ["Ti", 0.8528, 0.2235, 0.8199], ["N", 0.8514, 0.9187, 0.6324], ["Y", 0.8187, 0.6578, 0.4243], ["O", 0.2838, 0.4172, 0.5308], ["O", 0.0369, 0.4062, 0.8433], ["O", 0.7688, 0.4631, 0.4746], ["O", 0.6398, 0.3922, 0.5931], ["O", 0.2638, 0.4418, 0.7433], ["Ti", 0.6417, 0.5036, 0.664], ["N", 0.7111, 0.0957, 0.7646], ["O", 0.2683, 0.6784, 0.5438], ["O", 0.0674, 0.7578, 0.6011], ["O", 0.1124, 0.4757, 0.4745], ["O", 0.8615, 0.6677, 0.3312], ["Ti", 0.5535, 0.1952, 0.5715], ["O", 0.4201, 0.0989, 0.622], ["Ti", 0.6895, 0.8145, 0.5835], ["O", 0.4974, 0.7279, 0.772], ["N", 0.6109, 0.4093, 0.3513], ["O", 0.4666, 0.2372, 0.5086], ["Ti", 0.2609, 0.8182, 0.747], ["O", 0.8078, 0.1995, 0.5004], ["Y", 0.6713, 0.2504, 0.3205], ["O", 0.1344, 0.1266, 0.299], ["Y", 0.3566, 0.2627, 0.3148], ["N", 0.7664, 0.7272, 0.2421], ["O", 0.8011, 0.3668, 0.8035], ["Y", 0.4097, 0.6177, 0.6828], ["Ti", 0.9628, 0.8326, 0.6598], ["O", 0.2929, 0.0013, 0.7357], ["N", 0.8281, 0.0217, 0.2988], ["O", 0.4327, 0.0942, 0.305], ["Y", 0.3137, 0.5221, 0.8318], ["O", 0.6271, 0.6428, 0.7055], ["O", 0.009, 0.6169, 0.4096], ["Y", 0.017, 0.6025, 0.3181], ["N", 0.499, 0.443, 0.2479], ["Y", 0.9624, 0.9008, 0.2983], ["O", 0.4477, 0.4311, 0.6441], ["Ti", 0.2756, 0.0686, 0.4549], ["O", 0.3778, 0.2458, 0.7784], ["O", 0.9317, 0.7625, 0.5041], ["O", 0.5265, 0.7919, 0.6153], ["O", 0.3856, 0.7146, 0.886], ["O", 0.5558, 0.7433, 0.3262], ["O", 0.7238, 0.8955, 0.5164], ["O", 0.1577, 0.997, 0.8536], ["O", 0.7742, 0.4407, 0.2589], ["N", 0.2153, 0.6475, 0.7959], ["O", 0.9089, 0.3635, 0.3395], ["N", 0.2654, 0.7281, 0.3359], ["Ti", 0.5516, 0.3498, 0.429], ["N", 0.3534, 0.246, 0.4125], ["Ti", 0.2509, 0.7529, 0.8637], ["Ti", 0.7173, 0.907, 0.3533], ["O", 0.7248, 0.0272, 0.4108], ["O", 0.6722, 0.6388, 0.5792], ["Y", 0.4881, 0.4452, 0.5461], ["O", 0.8427, 0.6119, 0.6574], ["N", 0.9674, 0.442, 0.576], ["O", 0.1924, 0.4871, 0.6379], ["O", 0.85, 0.8723, 0.3906], ["O", 0.5424, 0.0381, 0.5337], ["N", 0.2002, 0.2843, 0.8691], ["Y", 0.6015, 0.382, 0.8132], ["O", 0.9179, 0.193, 0.6571], ["Y", 0.5843, 0.9258, 0.833], ["Ti", 0.2858, 0.9116, 0.3265], ["Ti", 0.1715, 0.492, 0.552], ["O", 0.994, 0.1991, 0.7697], ["O", 0.0654, 0.7208, 0.7391], ["Y", 0.8347, 0.9981, 0.727], ["Y", 0.018, 0.2331, 0.3207], ["O", 0.2703, 0.4355, 0.3348], ["O", 0.2129, 0.9411, 0.3934], ["Ti", 0.0948, 0.8939, 0.5419], ["Ti", 0.0964, 0.3296, 0.7112], ["Ti", 0.0178, 0.1043, 0.6183], ["O", 0.518, 0.5277, 0.8331], ["Y", 0.9628, 0.8063, 0.808], ["O", 0.3017, 0.7634, 0.6779], ["O", 0.0038, 0.1826, 0.553], ["Ti", 0.3704, 0.6362, 0.3464], ["Ti", 0.6382, 0.6747, 0.7863], ["H", 0.5051, 0.4101, 0.2077], ["H", 0.6946, 0.7574, 0.2336], ["H", 0.4645, 0.5124, 0.2414], ["H", 0.7932, 0.7075, 0.2028], ["H", 0.1577, 0.0049, 0.8952], ["H", 0.1478, 0.2247, 0.8344], ["H", 0.1261, 0.2643, 0.8994], ["H", 0.263, 0.2489, 0.8842]]}, "structure_after_r2scan": {"lattice_angstrom": [[11.0, 0.0, 0.0], [-5.5, 9.526, 0.0], [0.0, 0.0, 23.332]], "sites_fractional": [["Mo", 0.1682, 0.7538, 0.0578], ["S", 0.8345, 0.4196, 0.9897], ["S", 0.8359, 0.4203, 0.124], ["Mo", 0.3352, 0.0865, 0.0577], ["S", 0.0015, 0.7546, 0.9908], ["S", 0.0013, 0.7524, 0.1247], ["Mo", 0.168, 0.2538, 0.0573], ["S", 0.835, 0.9204, 0.9911], ["S", 0.8355, 0.9217, 0.1254], ["Mo", 0.3359, 0.5883, 0.0576], ["S", 1.0, 0.2523, 0.9905], ["S", 0.0021, 0.2544, 0.1246], ["Mo", 0.5021, 0.9206, 0.0587], ["S", 0.1684, 0.5877, 0.9907], ["S", 0.1678, 0.5867, 0.1245], ["Mo", 0.5012, 0.4201, 0.0572], ["S", 0.1676, 0.0851, 0.9914], ["S", 0.1691, 0.0878, 0.1248], ["Mo", 0.6695, 0.7542, 0.0587], ["S", 0.3352, 0.4221, 0.9904], ["S", 0.3341, 0.4204, 0.124], ["Mo", 0.8345, 0.0869, 0.058], ["S", 0.5054, 0.7559, 0.9921], ["S", 0.502, 0.7534, 0.1257], ["Mo", 0.6684, 0.2539, 0.0576], ["S", 0.3358, 0.9195, 0.9906], ["S", 0.3344, 0.9201, 0.125], ["Mo", 0.8352, 0.5863, 0.0571], ["S", 0.5015, 0.2536, 0.9905], ["S", 0.5016, 0.2533, 0.1244], ["Mo", 0.0011, 0.92, 0.0585], ["S", 0.6686, 0.5877, 0.9904], ["S", 0.6684, 0.5851, 0.1237], ["Mo", 0.0014, 0.4202, 0.0571], ["S", 0.6674, 0.0866, 0.9914], ["S", 0.6688, 0.0882, 0.1254], ["Y", 0.9028, 0.0288, 0.4673], ["Y", 0.3735, 0.8485, 0.5895], ["O", 0.153, 0.1901, 0.6712], ["O", 0.984, 0.4026, 0.7232], ["O", 0.7694, 0.5811, 0.7931], ["Ti", 0.5854, 0.0452, 0.4511], ["O", 0.6543, 0.2127, 0.4097], ["O", 0.3696, 0.6117, 0.4245], ["Y", 0.2543, 0.3721, 0.4365], ["Y", 0.8485, 0.5452, 0.5587], ["Y", 0.2256, 0.6967, 0.4495], ["O", 0.412, 0.9602, 0.4173], ["Ti", 0.7069, 0.5339, 0.2876], ["Y", 0.9011, 0.3602, 0.4369], ["O", 0.5566, 0.4888, 0.4573], ["O", 0.6988, 0.1619, 0.6134], ["Y", 0.3429, 0.1746, 0.6882], ["O", 0.114, 0.0228, 0.4849], ["O", 0.1134, 0.9799, 0.6105], ["Ti", 0.3422, 0.0503, 0.8161], ["O", 0.0277, 0.217, 0.412], ["N", 0.9945, 0.8948, 0.7262], ["Ti", 0.0016, 0.4904, 0.8069], ["Y", 0.7565, 0.2394, 0.7038], ["O", 0.7661, 0.8265, 0.8085], ["O", 0.7654, 0.0663, 0.8753], ["N", 0.2466, 0.8848, 0.5066], ["O", 0.1417, 0.8278, 0.281], ["O", 0.4935, 0.1511, 0.8583], ["N", 0.3574, 0.877, 0.8223], ["Ti", 0.8655, 0.2198, 0.5736], ["O", 0.032, 0.6382, 0.8585], ["Y", 0.0681, 0.572, 0.6583], ["O", 0.6074, 0.3272, 0.7117], ["Ti", 0.8464, 0.1864, 0.8196], ["N", 0.8515, 0.8907, 0.6345], ["Y", 0.8163, 0.6366, 0.4252], ["O", 0.2843, 0.3926, 0.5314], ["O", 0.027, 0.3698, 0.8474], ["O", 0.7661, 0.4427, 0.4744], ["O", 0.6412, 0.3628, 0.5944], ["O", 0.2639, 0.412, 0.7418], ["Ti", 0.6435, 0.4771, 0.664], ["N", 0.7054, 0.0618, 0.764], ["O", 0.2614, 0.6481, 0.5472], ["O", 0.0697, 0.7353, 0.6005], ["O", 0.1142, 0.4536, 0.4746], ["O", 0.8723, 0.6569, 0.3336], ["Ti", 0.5534, 0.1681, 0.5697], ["O", 0.4144, 0.0741, 0.6183], ["Ti", 0.6907, 0.7846, 0.5855], ["O", 0.4932, 0.6958, 0.7726], ["N", 0.6184, 0.4048, 0.3511], ["O", 0.481, 0.2179, 0.5055], ["Ti", 0.2633, 0.7909, 0.746], ["O", 0.8, 0.174, 0.4977], ["Y", 0.6776, 0.245, 0.3158], ["O", 0.1407, 0.1235, 0.2963], ["Y", 0.3612, 0.2546, 0.3135], ["N", 0.794, 0.7385, 0.2461], ["O", 0.7962, 0.3319, 0.8021], ["Y", 0.4085, 0.5892, 0.6814], ["Ti", 0.9703, 0.8105, 0.6597], ["O", 0.3125, 0.9803, 0.7347], ["N", 0.8293, 0.0155, 0.3056], ["O", 0.4357, 0.0865, 0.3035], ["Y", 0.3163, 0.4942, 0.8296], ["O", 0.6262, 0.6165, 0.7047], ["O", 0.0108, 0.5951, 0.4115], ["Y", 0.026, 0.593, 0.3191], ["N", 0.5074, 0.4443, 0.2483], ["Y", 0.987, 0.8987, 0.3102], ["O", 0.447, 0.4028, 0.6443], ["Ti", 0.2702, 0.0365, 0.4462], ["O", 0.3738, 0.2167, 0.7795], ["O", 0.9296, 0.7348, 0.5042], ["O", 0.5253, 0.7643, 0.6142], ["O", 0.3685, 0.6729, 0.8887], ["O", 0.5566, 0.7213, 0.324], ["O", 0.737, 0.8678, 0.5195], ["O", 0.1561, 0.9661, 0.8534], ["O", 0.7763, 0.4358, 0.2571], ["N", 0.2061, 0.6122, 0.7943], ["O", 0.9134, 0.3544, 0.337], ["N", 0.2712, 0.7176, 0.3416], ["Ti", 0.5542, 0.3332, 0.4284], ["N", 0.3548, 0.2239, 0.4112], ["Ti", 0.239, 0.7145, 0.8616], ["Ti", 0.714, 0.8844, 0.3541], ["O", 0.6803, 0.9709, 0.4162], ["O", 0.6716, 0.6071, 0.5808], ["Y", 0.4874, 0.415, 0.5472], ["O", 0.8449, 0.5855, 0.658], ["N", 0.9612, 0.412, 0.5766], ["O", 0.186, 0.4544, 0.6392], ["O", 0.8476, 0.8547, 0.3936], ["O", 0.533, 0.0056, 0.5286], ["N", 0.202, 0.2583, 0.8687], ["Y", 0.5985, 0.3515, 0.8109], ["O", 0.9146, 0.1661, 0.6568], ["Y", 0.5796, 0.8937, 0.8305], ["Ti", 0.2919, 0.9047, 0.3291], ["Ti", 0.1668, 0.4612, 0.5532], ["O", 0.99, 0.1744, 0.7695], ["O", 0.072, 0.7057, 0.736], ["Y", 0.8391, 0.9717, 0.727], ["Y", 0.0208, 0.2256, 0.321], ["O", 0.2715, 0.4216, 0.337], ["O", 0.1738, 0.9284, 0.3821], ["Ti", 0.0937, 0.8727, 0.5384], ["Ti", 0.0956, 0.3053, 0.7091], ["Ti", 0.0149, 0.0778, 0.6175], ["O", 0.5202, 0.4997, 0.8332], ["Y", 0.9631, 0.7759, 0.8058], ["O", 0.3022, 0.7329, 0.6772], ["O", 0.001, 0.1599, 0.5519], ["Ti", 0.3737, 0.6216, 0.3482], ["Ti", 0.6389, 0.6458, 0.7853], ["H", 0.5132, 0.4143, 0.2076], ["H", 0.7281, 0.7728, 0.2329], ["H", 0.4748, 0.5156, 0.2438], ["H", 0.8391, 0.7282, 0.2095], ["H", 0.1502, 0.9909, 0.8926], ["H", 0.1555, 0.1958, 0.8339], ["H", 0.1237, 0.2397, 0.8967], ["H", 0.2657, 0.2271, 0.8868]]}, "definitions": "The barrier for holes is the channel's valence edge less the insulator's, and that for electrons is the insulator's conduction edge less the channel's. By our own rule, the glass's valence edge passes over one filled level for every 20 anions, which in oxides usually puts it 0.2 to 0.7 eV under the highest, and with nitrogen can put it further. Its conduction edge passes over up to as many empty levels that are spread over fewer than ten atoms.", "run_times": ["r²SCAN and HSE06 on the channel in our DFT code, 2 runs (3 to 12 atoms): 8 to 30 s each on 16 vCPUs (AMD EPYC, Intel Xeon).", "melt, quench and vibrations of the glass with PET-MAD, 6 runs (104 atoms): 1,486 to 3,245 s each on 4 vCPUs (AMD EPYC).", "r²SCAN relaxation of the glass in our DFT code, 6 runs (104 atoms): 222 to 560 s each on 16 vCPUs (AMD EPYC).", "levels of the glass in our DFT code, once with HSE06 and twice with dielectric-dependent PBE0, 6 runs (104 atoms): 264 to 636 s each on 16 vCPUs (AMD EPYC, Intel Xeon).", "melt and quench of the film with PET-MAD, 16 runs (126 atoms): 1,068 to 2,293 s each on 4 vCPUs (AMD EPYC, Intel Xeon).", "relaxation of the sheet on the film with PET-MAD and D3, 16 runs (162 atoms): 354 to 714 s each on 4 vCPUs (AMD EPYC, Intel Xeon).", "r²SCAN+rVV10 relaxation of the stack in our DFT code, 16 runs (162 atoms): 73 to 143 s each on 16 vCPUs (AMD EPYC, Intel Xeon)."]}